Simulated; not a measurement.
{"series": "Co(CH2CHCH2)(CO)*, on the clean faces of conductors", "what_changes": "the face", "about": "These values are gathered from the members' own records, and the series may have further members that aren't given here. A pair of members is compared in the methods that have both. The methods disagree on it if two put it in opposite orders, each by more than any stated margin, and it's otherwise too close to tell if one is within that margin. Signs are counted likewise. A percentage is null where the mean size is within the margin. Agreement between methods doesn't show that they're right.", "quantities": [{"quantity": "the energy of Co(solid) + 4 CH4(g) + H2O(g) → Co(CH2CHCH2)(CO)* + 6.5 H2(g), in eV", "methods_and_checks": ["Plane-wave PAW DFT. rev-vdW-DF2 made the structures and vibrations, from starts that learned potentials proposed, and r²SCAN+rVV10, optB88-vdW and RPBE are single points on those structures. optB88-vdW is close kin to rev-vdW-DF2, so their agreement shows little, and RPBE has no dispersion, so it binds large fragments too weakly. A star marks what is adsorbed. Each fragment is alone in its cell on a clean face, where a film that grows is crowded and rough. Energies are electronic, with no zero-point energy unless they say so. Against 9 binding energies of H, O and small molecules on Ru, Rh and Ir, derived from measurements, the mean absolute error was 0.33 eV (29% of the mean size) in rev-vdW-DF2, 0.49 (43%) in r²SCAN+rVV10, 0.33 (29%) in optB88-vdW and 0.29 (25%) in RPBE. In rev-vdW-DF2, all of them were too strong. RPBE's error is mostly that of NH₃ and two alkanes, which it binds too weakly or not at all. In rev-vdW-DF2, 7 differences between them of over 0.2 eV (0.61 on average) were 25% off, and 100% had the right sign. So rev-vdW-DF2 missed our pass mark (0.2 eV and 25%, with differences under 50% off and 85% right in sign). Trends between faces are barely tested. No measured case had a halogen, a precursor or a large ligand, or was on Mo or a compound. In all 26 whole reactions that were checked against tabulated enthalpies (of metal halides, carbonyls and RuO₄), all four methods put the way from the gaseous precursor to the film too far uphill, by a mean 1.6 to 1.9 eV a molecule (47% to 57% of the mean size). Their spread doesn't show this error, and how it's shared among the steps is unknown."], "members": [{"member": "Co(0001)", "rev-vdW-DF2": 3.96, "r²SCAN+rVV10": 4.4, "optB88-vdW": 3.96, "RPBE": 5.75}, {"member": "CoAl(110)", "rev-vdW-DF2": 3.65, "r²SCAN+rVV10": 4.17, "optB88-vdW": 3.73, "RPBE": 5.42}, {"member": "CoSi(100)", "rev-vdW-DF2": 3.15, "r²SCAN+rVV10": 3.8, "optB88-vdW": 3.12, "RPBE": 4.61}, {"member": "CoSi₂(110)", "rev-vdW-DF2": 3.47, "r²SCAN+rVV10": 3.94, "optB88-vdW": 3.43, "RPBE": 4.78}, {"member": "CoSi₂(111)", "rev-vdW-DF2": 3.23, "r²SCAN+rVV10": 3.8, "optB88-vdW": 3.25, "RPBE": 4.61}], "agreement": {"margin": 0.05, "all methods but RPBE": {"on_each_member's_sign": {"agree": 5, "disagree": 0}, "on_each_pair's_order": {"agree": 9, "disagree": 0, "too_close_to_tell": 1}}, "all methods": {"on_each_member's_sign": {"agree": 5, "disagree": 0}, "on_each_pair's_order": {"agree": 9, "disagree": 0, "too_close_to_tell": 1}}, "r²SCAN+rVV10 against rev-vdW-DF2": {"on_each_member's_sign": {"agree": 5, "disagree": 0}, "on_each_pair's_order": {"agree": 9, "disagree": 0, "too_close_to_tell": 1}, "mean_difference": 0.53, "mean_absolute_difference_as_percent_of_the_mean_size": 15.2, "mean_absolute_difference_in_changes_between_members_as_percent_of_their_mean_size": 25.5}, "optB88-vdW against rev-vdW-DF2": {"on_each_member's_sign": {"agree": 5, "disagree": 0}, "on_each_pair's_order": {"agree": 10, "disagree": 0}, "mean_difference": 0.006, "mean_absolute_difference_as_percent_of_the_mean_size": 1.0, "mean_absolute_difference_in_changes_between_members_as_percent_of_their_mean_size": 14.2}, "RPBE against rev-vdW-DF2": {"on_each_member's_sign": {"agree": 5, "disagree": 0}, "on_each_pair's_order": {"agree": 9, "disagree": 0, "too_close_to_tell": 1}, "mean_difference": 1.54, "mean_absolute_difference_as_percent_of_the_mean_size": 44.2, "mean_absolute_difference_in_changes_between_members_as_percent_of_their_mean_size": 66.2}}}]}